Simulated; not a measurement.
{"formula": "C30H22N8O2", "space_group": "P-1", "property": "refractive index and optical absorption", "method": {"name": "r²SCAN+rVV10 by independent particles, moved to HSE06's gap, without excitons, local fields, phonons or spin–orbit coupling", "program": "dft", "known_error": "In our tests on three crystals of molecules or rare-gas atoms the refractive index was 6 to 9% too high, partly because their relaxed cells are denser than the measured ones."}, "notes": ["Local fields, which are strong in a molecule or a molecular ion, would lower the index most along its bonds, and can halve the birefringence, though they hardly changed a carbonate's.", "The onsets rest on HSE06's gap, which is too narrow in such crystals, and leave out excitons, which lower a real edge and so take back much of that error, or reverse it. In our two tests, that gap lay 0.3 and 0.4 eV above the measured edge of absorption."], "caution": "The crystal's structure or ground state is in some doubt; see the notes after the results.", "structure": {"cell": {"a": 5.786, "b": 8.382, "c": 13.459, "alpha": 75.58, "beta": 83.3, "gamma": 68.39}, "sites": [["C", "2i", 0.0564, 0.3078, 0.2852], ["C", "2i", 0.0525, 0.6891, 0.9754], ["C", "2i", 0.0876, 0.4468, 0.4079], ["C", "2i", 0.0762, 0.135, 0.7508], ["C", "2i", 0.1085, 0.2871, 0.1776], ["C", "2i", 0.0993, 0.6097, 0.5301], ["C", "2i", 0.1012, 0.7721, 0.6444], ["C", "2i", 0.1833, 0.25, 0.9804], ["C", "2i", 0.1881, 0.5531, 0.4394], ["C", "2i", 0.1684, 0.914, 0.6653], ["C", "2i", 0.2884, 0.1728, 0.7109], ["C", "2i", 0.3511, 0.235, 0.1378], ["C", "2i", 0.3884, 0.2122, 0.0379], ["C", "2i", 0.3775, 0.9483, 0.6173], ["C", "2i", 0.439, 0.0793, 0.6411], ["H", "2i", 0.0551, 0.7895, 0.1986], ["H", "2i", 0.207, 0.2369, 0.9016], ["H", "2i", 0.2173, 0.6486, 0.0202], ["H", "2i", 0.3261, 0.5978, 0.3914], ["H", "2i", 0.3351, 0.2727, 0.7336], ["H", "2i", 0.3732, 0.5137, 0.2298], ["H", "2i", 0.3834, 0.5128, 0.8358], ["H", "2i", 0.3969, 0.8929, 0.3934], ["H", "2i", 0.5058, 0.2101, 0.1846], ["H", "2i", 0.426, 0.8328, 0.9956], ["H", "2i", 0.4896, 0.8699, 0.5646], ["O", "2i", 0.478, 0.5774, 0.1908], ["N", "2i", 0.0164, 0.0086, 0.7293], ["N", "2i", 0.0906, 0.673, 0.878], ["N", "2i", 0.154, 0.4068, 0.3139], ["N", "2i", 0.181, 0.7254, 0.557]], "relaxed_in": "r²SCAN+rVV10", "starting_structure": "a measured one from the Crystallography Open Database"}, "values": {"refractive_index_at_long_wavelengths": 1.99, "electronic_permittivity": 3.95, "refractive_index_at_589_nm": 2.21, "refractive_index_at_589_nm_by_polarisation": {"at 58° from b": 1.65, "at 31° from a": 2.04, "at 35° from c": 2.8}, "birefringence_at_long_wavelengths": 0.737, "birefringence_at_589_nm": 1.145, "abbe_number": null, "onset_of_direct_absorption_at_1_per_μm_eV": 2.56, "onset_above_band_gap_eV": 0.04, "onset_of_direct_absorption_at_10_per_μm_eV": 2.6, "direct_absorption_at_589_nm_per_μm": 0, "efficiency_of_an_ideal_solar_cell_0.5_μm_thick_by_direct_absorption_percent": 11.2}, "ground_state": {"method": "r²SCAN+rVV10", "program": "dft", "energy_above_hull_meV_per_atom": 228, "magnetic_order": "none"}, "notes_on_the_results": {"notes": ["Every transition is moved up by 0.60 eV, which makes the least direct gap 2.56 eV, as in HSE06. The band gap in HSE06 is 2.52 eV, and without phonons nothing is absorbed between the two.", "The transition across r²SCAN+rVV10's least direct gap, at Γ, is weak: its Kane energy 2|p|²/m is 0.23 eV, as a mean over polarisations. The first transition at that point whose mean Kane energy is 1 eV or more lies 0.74 eV higher. But absorption is strong just above that gap, so the transition across the least direct gap doesn't describe the edge.", "Some polarisation reaches 1 per μm at 2.56 eV, and at 2.70 eV all of them do, a spread of 0.14 eV. The first polarisation lies at 24° from c and the last at 54° from a, 85° apart.", "Up to 10 eV, the mean ε₂, smoothed by 0.1 eV, has 5 peaks, of which the lowest in energy and the most prominent are 3.5 at 2.7 eV, 4.4 at 3.9 eV, 3.2 at 5.7 eV and 2.9 at 6.8 eV.", "The mean index rises by 0.6828 from 656 to 486 nm, for an Abbe number of 1.8, which doesn't count, since the crystal absorbs at or near those wavelengths.", "Sunlight (AM1.5G) offers 6.0 mA/cm² above the band gap of 2.52 eV, of which a film 500 nm thick on a mirror, with no reflection at its front, absorbs 5.5. With only the radiative loss of a perfect absorber with that gap, a film's efficiency would be 11.2%.", "The remaining notes are on the crystal's structure and ground state.", "Its volume ends 7% smaller than in the measured structure from which it began. The calculation leaves out thermal and zero-point expansion.", "In our tests on crystals of molecules, so narrow a gap in r²SCAN+rVV10 was typically 25 to 40% narrower than HSE06's, which may itself be too narrow."]}, "run_times": {"this_property": ["HSE06 single point with band energies (62 atoms, 24 k-points, bands at 5 k-points): 70 s on 32 vCPUs (Intel Xeon).", "r²SCAN+rVV10 single point with independent-particle optics (62 atoms, 30 k-points, 243 bands, k·p interpolation between the k-points): 28 s on 16 vCPUs (AMD EPYC).", "r²SCAN+rVV10 single point with independent-particle optics (62 atoms, 30 k-points, 1 k-point for the optics, 80 empty bands): 25 s on 16 vCPUs (AMD EPYC).", "Together these used 51 vCPU-minutes."]}}